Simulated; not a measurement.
{"formula": "Ni6GaSi", "space_group": "P4/mmm", "property": "magnetocrystalline anisotropy and orbital moments", "method": {"name": "r²SCAN with spin–orbit coupling, in the projected form, by second variation, summed by tetrahedra, without the spins' canting", "program": "dft", "known_error": "On 20 ferromagnetic metals in our tests, given their measured structures and orders, it had the measured easy direction for 16 and the anisotropy constant within a factor of two for 10, but another order can reverse its sign. r²SCAN has no unique form for spins that can tilt. On 60 random magnets with small cells, in the DFT code but with smearing, older PAW data and coarser k-meshes, the spin–orbit part in its multicollinear form, which we trust less, differed from the projected form's by a median of 21%, and had the other sign for 6."}, "notes": ["The anisotropy is for 0 K, and includes the dipolar energy. We haven't tested the orbital moments against measurements.", "An element's sites are numbered as they come in the structure."], "caution": "Some of these results are doubtful; see the notes after them.", "structure": {"cell": {"a": 3.503, "c": 7.001}, "sites": [["Ni", "1a", 0, 0, 0], ["Ni", "1b", 0, 0, 0.5], ["Ni", "4i", 0, 0.5, 0.2582], ["Ga", "1c", 0.5, 0.5, 0], ["Si", "1d", 0.5, 0.5, 0.5]], "relaxed_in": "r²SCAN", "starting_structure": "a calculated one from the Materials Project"}, "values": {"anisotropy_constant_MJ_per_m3": -0.0072, "anisotropy_energy_meV_per_magnetic_atom": -0.0006, "easy_plane_at_right_angles_to": "c", "direction_is_clear_of_the_k_point_error": false, "spin_magnetisation_T": 0.17, "orbital_moments_μB": {"spins along c": {"Ni1": 0.011, "Ni2": 0.01, "Ni3": 0.018}, "spins along a": {"Ni1": 0.022, "Ni2": 0.016, "Ni3": 0.014}}}, "ground_state": {"method": "r²SCAN", "program": "dft", "energy_above_hull_meV_per_atom": 0, "magnetic_order": "ferromagnetic"}, "notes_on_the_results": {"notes": ["Spin–orbit coupling is added to the collinear state by second variation. In r²SCAN the spin moments within atomic spheres are Ni1 0.26, Ni2 0.28, Ni3 0.26, Si −0.03 μB.", "The spins come out lying in the plane at right angles to c. Along c they cost 0.0006 meV per magnetic atom more, so K = −0.0072 MJ/m³, to within about 0.0313 from the k-points and how they are summed. K is too near its error, so which direction is easier isn't settled.", "In meV per magnetic atom, the energy along a less that along c is made of −0.0006 from spin–orbit coupling in second variation with smearing, +0.0000 from removing the smearing and +0.0000 from the dipolar fields between the atoms (without a sample's shape). Half the change in each element's spin–orbit energy is Ni −0.0007, Ga +0.0001, Si +0.0000. That splits what two elements cause together equally between them, and would add up to the first part if second order were exact.", "Orbital moments are means over a site's atoms, projected on orthogonalised (Löwdin) atomic orbitals, in second variation, and positive where parallel to the atom's spin.", "The anisotropy field 2|K|/M would be 0.104 T, but no field, magnetic hardness or energy product is given as a value, since K's sign isn't settled.", "The dipolar part is summed over the spin density of the run without spin–orbit coupling. It leaves out each atom's field on itself, taking an atom to be all the points that lie nearest to it.", "In its projected form, r²SCAN sees the spin density only along the direction that is being tested, so a tilt of the spins away from that direction has no exchange field. Symmetry lets the spins cant when they lie along some of these directions. The projected form leaves out the energy of that canting, which can exceed the whole anisotropy, and reverse its sign.", "The finest k-mesh has 3,456 points. The directions' energies are summed on it by tetrahedra, which have no smearing but converge more slowly with the k-mesh. The density, the spin and orbital moments and the elements' shares have a Gaussian smearing of 0.1 eV. The PAW data and the cutoff, of 528 eV, are the defaults of the DFT code.", "The remaining notes are on the crystal's structure and ground state.", "DFT often gives a metal weak moments that the real one lacks, so this one's may not be real."]}, "run_times": {"this_property": ["r²SCAN single point (8 atoms, 432 k-points, spin-polarised): 14 s on 4 vCPUs (Intel Xeon).", "NumPy and SciPy, dipolar sum over the spin density: 3 s on 4 vCPUs (Intel Xeon).", "r²SCAN single point with force-theorem magnetic anisotropy, continued from the converged state (8 atoms, 432 k-points, 3,456-point k-mesh for the non-self-consistent bands, spin-polarised): 1.9 min on 4 vCPUs (Intel Xeon).", "Together these used 8.6 vCPU-minutes."]}}